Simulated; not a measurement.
{"formula": "RbMnGaF6", "space_group": "P312", "property": "relaxed structure and formation energy", "method": {"name": "r²SCAN+U (U = 1.7 eV on Mn)", "program": "dft", "known_error": "On oxides and halides with a U in our tests, it missed measured formation enthalpies by 0.03 eV per atom and volumes by 1% on average. Its competing phases and elements may have used any of our builds. Put on one zero, their energies agreed within 0.13 meV per atom in nine of ten, but about one magnetic run in fifty ended in another state."}, "notes": ["A learned potential took the relaxation's first steps, and DFT finished it. No distortion of lower symmetry was looked for, except any that an order of spins or orbitals brings, so the crystal may be unstable against one.", "The hull is built from a list of measured and predicted phases of these elements, in the same method. Most of those were relaxed by a learned potential and then loosely by DFT, which in a few left the potential's cell as it was.", "The energies of the metals with a U, and of O₂, F₂ and Cl₂, each have a shift that is fitted to measured formation enthalpies.", "In our tests on fluorides of Cr and Co, the method favoured the metal's higher valence by about 0.2 eV per metal atom, which bears on the energy above the hull.", "The formation energy is relative to bcc Rb, Mn's fitted energy, α-Ga and F₂'s fitted energy.", "Our list of phases has no other structure of this formula, so none was compared.", "In our tests on five chlorides and bromides, the gap in r²SCAN with a U was up to 1.5 eV too narrow. We have tested no fluoride, whose gap may be several eV too narrow.", "r²SCAN+U can choose the wrong magnetic order, or give one to a crystal that really has none."], "caution": "Some of these results are doubtful; see the notes after them.", "values": {"formation_energy_eV_per_atom": -2.999, "energy_above_hull_meV_per_atom": 11, "band_gap_eV": 3.93, "gap_is_direct": true, "least_direct_gap_eV": 3.93, "density_g_per_cm3": 3.53, "volume_Å3_per_atom": 16.95, "magnetic_order": "ferromagnetic", "kind_of_order_is_decided_in_this_method": false, "net_moment_μB_per_formula_unit": 5.0, "dimensions_of_bonding": 3, "is_polar": false, "nearest_neighbours_Å": {"Ga–F": 1.9, "Mn–F": 2.13, "Rb–F": 2.81}, "neighbours": {"Rb": "6 F at 2.81 Å [RbF₆ octahedron, angles 79 to 105°]", "Mn": "6 F at 2.13 Å [MnF₆ octahedron, angles 73 to 96°]", "Ga": "6 F at 1.90 Å [GaF₆ octahedron, angles 83 to 96°]", "F": "1 Ga at 1.90 Å, 1 Mn at 2.13 Å (Ga–F–Mn 102°) and 1 Rb at 2.81 Å"}, "shortest_distances_of_other_pairs_Å": {"Mn–Ga": 3.14}, "lowest_mixture_of_other_formulas": [{"formula": "RbGaF4", "space_group": "Pmmn", "share_of_atoms": 0.667, "formation_energy_eV_per_atom": -3.038, "structure_is_by_analogy": true}, {"formula": "MnF2", "space_group": "P4_2/mnm", "share_of_atoms": 0.333, "formation_energy_eV_per_atom": -2.953, "structure_is_from": "the Materials Project"}], "energy_above_that_mixture_meV_per_atom": 11}, "structure": {"cell": {"a": 5.431, "c": 5.972}, "sites": [["Rb", "1a", 0, 0, 0], ["Mn", "1d", "1/3", "2/3", 0.5], ["Ga", "1f", "2/3", "1/3", 0.5], ["F", "6l", 0.3956, 0.0305, 0.6807]], "relaxed_in": "r²SCAN+U (U = 1.7 eV on Mn)", "before_relaxation": {"source": "a calculated one from the Alexandria database", "space_group": "P312", "cell": {"a": 5.523, "c": 6}, "sites": [["Rb", "1a", 0, 0, 0], ["Mn", "1d", "1/3", "2/3", 0.5], ["Ga", "1f", "2/3", "1/3", 0.5], ["F", "6l", 0.397, 0.0292, 0.683]]}}, "notes_on_the_results": {"notes": ["The lowest orders that were compared lie within 1 meV per magnetic atom of each other, so in this method the crystal would order only below about 10 K, if at all, unless other pairs of spins couple more strongly.", "Through its 6 F, Mn shares edges with 3 Ga. Through its 6 F, Ga shares edges with 3 Mn. That count leaves out Rb.", "The relaxed crystal is itself among the listed phases, one from Alexandria.", "The magnetic order is undecided, since the lowest states are too close to rank with confidence.", "The gap depends on the order: in r²SCAN+U and on the same k-points, another state, with opposed spins and no net moment, has a gap that is 0.14 eV wider.", "Occupations of the d shells' natural orbitals, out of 1 for each spin, with U = 1.7 eV on Mn: Mn, majority 1.00 × 5 and minority 0.07 × 2, 0.02 × 3.", "The band gap is direct, at Γ. Both edges of the gap belong to the majority spin. The valence bands are as high at a point near k = (0, 0, 0.24), to within 0.01 eV. Here k is in the reciprocal axes of the conventional cell."]}, "run_times": {"relaxation_and_ground_state": ["The learned potential PET-OMat, first guess at the structure, which DFT may not use (9 atoms): 9 s on 4 vCPUs (Intel Xeon).", "r²SCAN+U single point, 9 runs (spin-polarised): from 9 s (9 atoms, 81 k-points, light settings) to 40 s (9 atoms, 384 k-points) on 4 vCPUs, summing to 2.8 min.", "r²SCAN+U single point (18 atoms, 192 k-points, spin-polarised): 21 s on 16 vCPUs (AMD EPYC).", "r²SCAN+U relaxation (9 atoms, 81 k-points, spin-polarised, 6 steps): 21 s on 4 vCPUs (Intel Xeon).", "r²SCAN+U single point with band energies (9 atoms, 384 k-points, bands at 68 k-points, spin-polarised): 13 s on 16 vCPUs (AMD EPYC).", "r²SCAN+U single point with band energies (9 atoms, 384 k-points, bands at 9 k-points, spin-polarised): 47 s on 4 vCPUs (Intel Xeon).", "Together these used 26 vCPU-minutes."]}}